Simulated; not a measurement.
{"formula": "PdCu3Zn6", "space_group": "P2_1/m", "property": "orbital make-up of the electronic states", "method": {"name": "r²SCAN, with Löwdin's projections of the states", "program": "our DFT code", "known_error": "In our tests on 61 crystals, our DFT code and VASP agreed within 0.05 eV on a centre and 1 point on a share nine times in ten, but another choice of orbitals often changes a share by 10 to 60% of itself, and typically moves a centre by 0.1 eV, or by 0.3 for an early metal's d and 0.7 for a metal's p."}, "notes": ["Our DFT code projects the states on free atoms' orbitals, made orthogonal by Löwdin's method, and our own script averages over energy, so counts and shares are approximate.", "A shell's centre is the mean energy of the middle 80% of its filled states, over all its element's atoms, and its marks are the means around their 10% and 90% points. Its count includes its share of the bonds, so a formally empty shell has one too.", "In our tests against measurement (in arXiv:1505.05245 and arXiv:2007.11150), r²SCAN put the d states of Zn and Cd 1.6 to 3.2 eV too high.", "Energies are from the Fermi level, and states are counted down to −12 eV, or −17 for Zn 3d. A shell may have gaps between its marks, so its centre is a mean and needn't be a level. Weight in a distant band can pull a mark far out, and the centre too.", "Densities of states are of both spins, and are converged to about 5%, except beside narrow peaks and in dips. Those at the Fermi level are averaged over about 0.1 eV, so beside a steep edge they take in its tail."], "caution": "Some of these results are doubtful; see the notes after them.", "values": {"filled_shells": {"Pd 4d": {"electrons_per_atom": 9.6, "centre_eV": -3.43, "lower_mark_eV": -5.6, "upper_mark_eV": -2.0}, "Cu 3d": {"electrons_per_atom": 9.8, "centre_eV": -3.46, "lower_mark_eV": -4.6, "upper_mark_eV": -2.7}, "Zn 3d": {"electrons_per_atom": 10.0, "centre_eV": -7.8, "lower_mark_eV": -8.4, "upper_mark_eV": -7.2}}, "states_at_the_fermi_level_per_eV_per_atom": 0.25, "mean_states_per_eV_per_atom_in_ranges_from_the_fermi_level": {"−1.5 to 0 eV": 0.3, "−0.3 to 0 eV": 0.25, "0 to 0.3 eV": 0.25, "0 to 1.5 eV": 0.21}, "shares_at_the_fermi_level_percent": {"Cu 3d": 8, "Pd 4d": 7, "Zn 3d": 2, "the rest": 84}, "states_at_the_fermi_level_per_eV_per_atom_of_its_element": {"Pd 4d": 0.18, "Cu 3d": 0.064, "Zn 3d": 0.006}}, "structure": {"cell": {"a": 7.846, "b": 3.918, "c": 8.544, "beta": 96.41}, "sites": [["Pd", "2e", 0.0611, 0.25, 0.3918], ["Cu", "2e", 0.2538, 0.25, 0.0112], ["Cu", "2e", 0.4459, 0.25, 0.5988], ["Cu", "2e", 0.6526, 0.25, 0.1897], ["Zn", "2e", 0.1566, 0.25, 0.7072], ["Zn", "2e", 0.3711, 0.25, 0.305], ["Zn", "2e", 0.54, 0.25, 0.8973], ["Zn", "2e", 0.7434, 0.25, 0.487], ["Zn", "2e", 0.8425, 0.25, 0.7952], ["Zn", "2e", 0.9443, 0.25, 0.093]], "relaxed_in": "r²SCAN", "starting_structure": "a calculated one from the Alexandria database"}, "ground_state": {"method": "r²SCAN", "program": "our DFT code", "energy_above_hull_meV_per_atom": 31, "magnetic_order": "none"}, "notes_on_the_results": {"notes": ["Within 1.5 eV of the Fermi level the density of states, per eV and atom and averaged over about 0.1 eV, is highest (0.37) at the lower end of that range. Within 1.5 eV of the Fermi level it is lowest (0.19) at +0.75 eV.", "The rest of the states lies in shells that aren't named, such as most elements' outer s, or in no orbital, as between the atoms. At the Fermi level it is so large that the named shells are a poor description. Most metals' empty p shells aren't projected on, so their neighbours' counts and shares take in part of that weight.", "The remaining notes are on the crystal's structure and ground state.", "Started from a learned potential's guess instead, DFT relaxes the crystal into another form, with space group P2_1/m and 13.03 Å³ per atom, which is 8 meV per atom lower, and which the energy above the hull doesn't count."]}, "run_times": {"this_property": ["Our DFT code, r²SCAN single point with density of states (20 atoms, 225 k-points, 1,224-point k-mesh for the density of states): 2.4 min on 16 vCPUs (Intel Xeon)."]}}